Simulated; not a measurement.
{"formula": "InNb2S4", "space_group": "Imm2", "property": "orbital make-up of the electronic states", "method": {"name": "r²SCAN, with Löwdin's projections of the states", "program": "our DFT code", "known_error": "In our tests on 61 crystals, our DFT code and VASP agreed within 0.05 eV on a centre and 1 point on a share nine times in ten, but another choice of orbitals often changes a share by 10 to 60% of itself, and typically moves a centre by 0.1 eV, or by 0.3 for an early metal's d and 0.7 for a metal's p."}, "notes": ["Our DFT code projects the states on free atoms' orbitals, made orthogonal by Löwdin's method, and our own script averages over energy, so counts and shares are approximate.", "A shell's centre is the mean energy of the middle 80% of its filled states, over all its element's atoms, and its marks are the means around their 10% and 90% points. Its count includes its share of the bonds, so a formally empty shell has one too.", "Energies are from the Fermi level, and states are counted down to −17 eV. A shell may have gaps between its marks, so its centre is a mean and needn't be a level. Weight in a distant band can pull a mark far out, and the centre too.", "Densities of states are of both spins, and are converged to about 5%, except beside narrow peaks and in dips. Those at the Fermi level are averaged over about 0.1 eV, so beside a steep edge they take in its tail.", "The rest of the states lies in shells that aren't named, such as most elements' outer s, or in no orbital, as between the atoms. Most metals' empty p shells aren't projected on, so their neighbours' counts and shares take in part of that weight.", "These states are calculated without spin–orbit coupling, which would split In 5p."], "structure": {"cell": {"a": 3.37, "b": 15.849, "c": 5.825}, "sites": [["In", "2a", 0, 0, 0], ["Nb", "4d", 0, 0.2507, 0.0295], ["S", "4d", 0, 0.1521, 0.6967], ["S", "4d", 0, 0.3472, 0.6956]], "relaxed_in": "r²SCAN", "starting_structure": "a calculated one, made by putting other elements into a structure from the Materials Project or the Crystallography Open Database and relaxing it with the learned potential PET-OMat"}, "values": {"filled_shells": {"In 5s": {"electrons_per_atom": 1.7, "centre_eV": -3.4, "lower_mark_eV": -6.4, "upper_mark_eV": -0.9}, "In 5p": {"electrons_per_atom": 1.1, "centre_eV": null, "lower_mark_eV": null, "upper_mark_eV": -1.3}, "Nb 4d": {"electrons_per_atom": 4.1, "centre_eV": null, "lower_mark_eV": null, "upper_mark_eV": -0.3}, "S 3p": {"electrons_per_atom": 4.4, "centre_eV": -3.48, "lower_mark_eV": -5.5, "upper_mark_eV": -1.7}}, "states_at_the_fermi_level_per_eV_per_atom": 0.36, "mean_states_per_eV_per_atom_in_ranges_from_the_fermi_level": {"−1.5 to 0 eV": 0.45, "−0.3 to 0 eV": 0.54, "0 to 0.3 eV": 0.28, "0 to 1.5 eV": 0.13}, "shares_at_the_fermi_level_percent": {"Nb 4d": 77, "S 3p": 16, "In 5p": 2, "In 5s": 2, "the rest": 4}, "states_at_the_fermi_level_per_eV_per_atom_of_its_element": {"In 5s": 0.039, "In 5p": 0.047, "Nb 4d": 0.97, "S 3p": 0.1}}, "ground_state": {"method": "r²SCAN", "program": "our DFT code", "energy_above_hull_meV_per_atom": 19, "magnetic_order": "none"}, "notes_on_the_results": {"notes": ["Part of In 5p lies far down, among the s bands, which pull its lower mark down to −13.3 eV, and can pull its centre too, which comes out at −5.08 eV, so neither is given as a value.", "Part of Nb 4d lies far down, among the s bands, which pull its lower mark down to −9.0 eV, and can pull its centre too, which comes out at −2.94 eV, so neither is given as a value.", "Within 1.5 eV of the Fermi level the density of states, per eV and atom and averaged over about 0.1 eV, is highest (1.09) at −0.40 eV. It stays above half of that from −0.53 to −0.18 eV. Within 1.5 eV of the Fermi level it is lowest (0.079) at +0.70 eV."]}, "run_times": {"this_property": ["Our DFT code, r²SCAN single point with density of states (7 atoms, 11×11×11 k-mesh, 20×20×20 k-mesh for the density of states): 81 s on 16 vCPUs (AMD EPYC)."]}}